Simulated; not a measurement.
{"film": "amorphous In–Ga–Zn oxide (In:Ga:Zn = 4:1:1)", "defect": "one added H", "method": "Plane-wave PAW DFT in VASP 6.6.1, with the potentials In_d, Ga_d_GW, Zn, O and H, at 450 eV, in a periodic amorphous cell of about 72 metal atoms, made self-consistent at the one k-point (¼, ¼, ¼). Each run begins with a rough one in PBEsol, which in a charged cell gives a BRMIX warning, as it starts from neutral atoms. Every run is a single point at a structure that r²SCAN relaxed in our DFT code, in a cell that a learned potential had quenched. A defect's structure is a minimum from a search about one site. It needn't be the lowest there, nor its charge the stable one. The cell has one defect for about 100 O, and a uniform background cancels any charge. Its O are matched to the perfect film's by the least movement, which also names any vacant site, and a distance from the defect is from the nearest of that site and its H. r²SCAN and LAK are meta-GGAs, and HSE06 is a screened hybrid. A shift is a core electron's binding energy, as XPS sees it, less its element's mean in the perfect cell. An initial-state shift has no hole, and is that of the depth of r²SCAN's 1s level, for the metals too. A shift with the hole comes from the cost in total energy of taking an electron from one atom's O 1s, In 3d, Ga 2p or Zn 2p shell and out of the cell, while the valence electrons relax, without spin, and the atoms and the other core electrons are held. That cost less the 1s level's depth is set against its mean over eight O, or two atoms of that metal, drawn at random from the perfect cell, and the difference is added to the initial-state shift. A defect's cell is aligned with the perfect one on the levels of the half of the atoms that lie furthest from the defect. The atoms described are any hydroxyl's O, the nearest metal to any H on metal and, where electrons are trapped, the nearby metal or pair of metals whose spheres gain most s electrons in r²SCAN. Beside an H, those must also match the metals that hold the electrons in our DFT code. If that leaves no O or no metal, the most changed one is added, which is that within 4 Å whose 1s level the defect moves most, up or down. In, Ga and Zn count as bonded to O within 2.65, 2.35 and 2.5 Å, and to H within 2.45, 2.2 and 2.25, and H to O within 1.3.", "film's_making": "The film is modelled by 7 cubic, periodic and stoichiometric cells of 174 atoms, with no surface and no hydrogen of their own. A learned potential cooled each from a melt, at 10 K/ps from 1,900 to 700 K, at no pressure. 1 more of this film's cells was dropped for beginning to crystallise. r²SCAN relaxed the cells to zero pressure, though a cube keeps a shear stress of about 1 GPa, and aged them: it put a vacancy (neutral, and +2) or a proton at each O, or a hydride beside each metal atom, relaxed, undid that and relaxed again, and kept any form that was over 0.04 eV lower with no O–O or metal–metal bond. A wider search can still find lower ones. A sputtered or ALD film isn't made so, and its structure may differ.", "known_errors": "An initial-state shift can have the wrong sign beside a defect: in our first 450 or so defects, r²SCAN's hole added 0.4 to 1.0 eV at a hydroxyl, and took 0.3 to 1.0 eV from a metal with trapped electrons, 0.2 ± 0.1 from a hydride's metal and 0.1 ± 0.2 from an O beside a vacancy. Beside a charged defect that was alone, with no free carriers, the shifts would be roughly 0.2 eV higher for each positive charge and lower for each negative one, which can be 100% of them, and that isn't added. The few drawn atoms leave the zero of the shifts with a hole unsure by about 0.04 eV, or 8% of a shift of 0.5 eV. In five defects' cells, a cutoff of 600 eV or four k-points moved r²SCAN's shifts by at most 0.01 eV, or 2% of their mean size. Between gases, such shifts were within about 5% of those of PySCF with all electrons, though each metal had only two or three gases. No larger cell was tried, and no second code has repeated a film.", "lab_check": "Against hydroxyls' measured O 1s shifts in eight crystalline hydroxides and oxyhydroxides, r²SCAN's were 14% (0.16 eV) off on average, mostly too small, which passes our bar of 25%. LAK's and HSE06's were 12% off. In amorphous InGaZnO₄, ZnGa₂O₄ and ZnAl₂O₄, seven separations of O 1s from a metal's line, less the same in that metal's own oxide, were 92% (0.23 eV) off in r²SCAN, which misses that bar, though the sources themselves scatter by 0.1 to 0.3 eV. The shifts of metal–metal bonds in GaSe and InSe had the right sign and were 33% too small, but are too few for a test. No shift at a vacancy or a hydride was checked.", "series": "XPS shifts: added H atoms in amorphous In–Ga–Zn oxide (In:Ga:Zn = 4:1:1)", "cell": {"name": "cell 4, site 160", "atoms_with_no_defect": "In48 Ga12 Zn12 O102", "side_Å": 13.05, "film's_density_g/cm³": 6.37}, "charge": "−1", "hydrogen_is": "H on metal", "atoms_within_4_Å_of_the_defect_or_described_below,_by_their_numbers_in_this_cell,_xyz_in_Å": "H 174: 0.00 0.00 0.00; In 41: 0.92 -0.53 -1.39; In 23: -0.84 -0.67 1.75; O 113: 0.89 0.86 1.88; O 127: -0.57 1.06 -2.23; O 104: -2.53 -0.20 0.09; O 152: -0.27 -2.49 0.88; O 101: 2.78 0.48 -0.31; O 109: -0.79 -1.97 -2.01; In 28: -2.26 -0.41 -2.07; O 160: 2.12 -2.25 -0.79; O 78: 1.46 2.83 -0.47; Ga 59: 2.37 1.92 1.12; O 171: -1.70 1.14 2.64; Ga 57: 1.50 -2.92 0.83; In 46: -0.47 3.04 -1.50; In 16: -3.00 1.72 0.98; Zn 67: -1.44 -3.24 -0.66; O 91: -1.90 3.32 0.05; O 135: 2.71 -1.92 1.94; O 149: 0.16 -1.21 3.66; O 162: 1.48 -1.22 -3.35; In 14: 2.08 -0.23 3.30; In 44: 0.05 2.24 3.26", "about_this_form": ["This form came from a search for H on metal, which usually isn't the lowest at this charge: in r²SCAN a hydroxyl beside a metal–metal bond is often lower."], "atoms": [{"line": "O 1s of atom 152", "is": "the most changed O within 4 Å", "neighbours_(and_how_many_O_each_metal_has)": "Ga at 1.82 Å (4 O), Zn at 2.07 Å (5 O), In at 2.10 Å (6 O)", "from_the_defect_Å": 2.65, "in_the_perfect_film": "Ga at 1.84 Å (4 O), In at 2.05 Å (6 O), In at 2.32 Å (6 O)", "moved_from_there_Å": 0.83, "initial-state_shift_in_r²SCAN_eV": -0.28, "of_which_the_change_from_the_perfect_film_eV": -0.46, "shift_with_the_hole_eV": {"r²SCAN": -0.19, "LAK": -0.2, "HSE06": -0.21}}, {"line": "In 3d of atom 41", "is": "the nearest metal to an H on metal", "neighbours": "O at 2.16, 2.18, 2.32, 2.33 and 2.38 Å; H at 1.75 Å; nearest metal In at 3.20 Å", "from_the_defect_Å": 1.75, "in_the_perfect_film": "O at 2.16, 2.18, 2.23, 2.28, 2.30 and 2.32 Å; nearest metal Ga at 3.08 Å", "moved_from_there_Å": 0.15, "initial-state_shift_in_r²SCAN_eV": 0.27, "of_which_the_change_from_the_perfect_film_eV": -0.3, "shift_with_the_hole_eV": {"r²SCAN": 0.04, "LAK": 0.05, "HSE06": 0.01}}], "other_atoms_within_4_Å": {"columns": "the atom (and its neighbours), its distance from the defect in Å, its initial-state shift in r²SCAN, and the change in that from the perfect film, in eV", "rows": ["In 23 (6 O and 1 H, was 6 O) 2.05 0.21 0.10", "O 113 (In3Ga) 2.25 -0.29 -0.23", "O 127 (In4) 2.54 0.29 -0.31", "O 104 (In4) 2.54 0.24 -0.14", "O 101 (In3Ga) 2.84 0.08 -0.31", "O 109 (In2Zn2) 2.93 -0.17 -0.21", "In 28 (5 O) 3.09 0.48 -0.12", "O 160 (In3Ga) 3.19 0.14 0.09", "O 78 (In2GaZn) 3.22 -0.04 -0.31", "Ga 59 (6 O) 3.25 -0.07 -0.17", "O 171 (In4) 3.34 0.25 -0.12", "Ga 57 (4 O) 3.38 -0.14 -0.08", "In 46 (6 O) 3.42 -0.24 -0.13", "In 16 (6 O) 3.60 0.10 -0.05", "Zn 67 (5 O, was 4 O) 3.60 0.01 -0.15", "O 91 (In3Zn) 3.83 -0.35 -0.16", "O 135 (In3Ga) 3.85 0.67 0.07", "O 149 (In3Zn) 3.86 -0.11 -0.15", "O 162 (In2GaZn) 3.87 0.33 0.16", "In 14 (6 O) 3.90 -0.14 -0.10", "In 44 (5 O) 3.96 0.22 -0.11"]}, "initial-state_shifts_in_r²SCAN_of_the_cell's_102_O": {"mean_change_from_the_perfect_film_of_the_13_within_4_Å_eV": -0.16, "greatest_eV": {"here": 0.8, "at_the_same_sites_in_the_perfect_film": 0.64}, "number_over_+0.8_eV": {"here": 1, "at_the_same_sites_in_the_perfect_film": 0}}, "rough_addition_to_the_shifts_beside_the_defect_if_it_were_alone,_with_no_background_or_free_carriers,_as_a_point_charge_in_the_film's_calculated_static_permittivity_eV": -0.18, "mean_seconds_for_one_hole_on_16_vCPUs,_with_the_last_two_starting_from_r²SCAN's_orbitals": {"the start in PBEsol": 286, "r²SCAN": 569, "LAK": 636, "HSE06": 2932}, "run_times": ["r²SCAN ground state, with core levels and field gradients, in VASP, 2 runs (174 to 175 atoms): 623 to 749 s each on 16 vCPUs (AMD EPYC).", "single points with a core hole in r²SCAN, then LAK, then HSE06, in VASP, 2 runs (175 atoms): 3,927 to 4,923 s each on 16 vCPUs (AMD EPYC, Intel Xeon).", "LAK ground state, with core levels and field gradients, in VASP (175 atoms): 1,061 s on 16 vCPUs (AMD EPYC).", "HSE06 ground state, with core levels and field gradients, in VASP (175 atoms): 3,918 s on 16 vCPUs (Intel Xeon)."]}